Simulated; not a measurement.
{"material": "amorphous Ge₂₃Sb₁₈Te₄₈Se₁₁", "nominal_atomic_percent": {"Ge": 23.0, "Sb": 18.0, "Se": 11.0, "Te": 48.0}, "how_its_cells_were_made": "A learned potential (a NEP) cooled 6 melts of about 100 atoms (starting temperature 1200 K) at 0.7 to 2.1 K/ps, under 0.3 GPa, and another, PET-MAD, annealed them. VASP, in r²SCAN+rVV10 without spin, then relaxed each glass's atoms and volume at 0 K. The melts were cooled under a load, which was chosen to bring six trial glasses near their measured densities. So fast a quench leaves more disorder than a real glass has, and the composition may really crystallise or unmix.", "cell": "Number 2 of 6. One cell's values scatter about the glass's.", "atoms_in_the_cell": {"Ge": 23, "Sb": 18, "Se": 11, "Te": 48}, "structure": {"method": "A learned potential's quench, last relaxed in r²SCAN+rVV10 by our DFT code.", "cubic_cell_side_angstrom": 14.953, "positions_angstrom": {"Ge": [[7.58, 3.0, 0.25], [11.89, 11.02, 4.78], [13.02, 5.17, 9.61], [14.48, 2.93, 1.7], [9.31, 11.72, 2.44], [0.65, 9.27, 12.92], [12.49, 7.07, 12.67], [12.09, 6.93, 1.31], [3.59, 0.32, 2.5], [5.85, 12.82, 2.79], [4.29, 0.06, 8.17], [1.39, 7.14, 3.89], [2.47, 7.1, 10.03], [0.4, 9.62, 5.0], [14.43, 14.81, 5.73], [12.1, 0.63, 11.04], [2.78, 5.91, 2.04], [6.51, 4.24, 2.11], [6.89, 11.32, 14.49], [2.28, 0.63, 13.56], [10.99, 3.43, 12.54], [14.15, 10.06, 1.62], [1.69, 7.78, 7.72]], "Sb": [[10.21, 8.39, 7.82], [6.15, 7.84, 8.26], [5.85, 4.67, 12.51], [5.39, 4.97, 5.39], [3.02, 11.37, 10.94], [7.61, 9.63, 4.92], [6.93, 1.06, 5.95], [8.85, 14.53, 12.11], [6.76, 6.88, 1.54], [14.16, 11.3, 11.78], [14.92, 14.03, 1.59], [7.06, 10.92, 10.73], [12.36, 1.76, 7.83], [0.85, 0.01, 9.97], [10.66, 10.4, 13.33], [11.35, 3.45, 2.11], [14.3, 4.96, 6.35], [5.3, 3.68, 8.75]], "Se": [[2.85, 10.08, 13.24], [7.13, 4.74, 10.31], [0.73, 7.2, 11.66], [8.85, 12.59, 0.26], [10.75, 7.88, 14.33], [11.39, 12.69, 3.14], [7.87, 12.7, 4.1], [1.35, 13.18, 12.05], [8.34, 8.33, 9.69], [9.16, 9.43, 2.5], [7.74, 2.77, 7.67]], "Te": [[4.23, 1.48, 10.36], [12.04, 9.29, 11.06], [0.72, 1.09, 3.52], [5.34, 10.61, 1.49], [14.93, 8.0, 0.21], [12.52, 4.51, 14.67], [2.58, 13.62, 0.56], [6.15, 10.55, 7.48], [13.85, 11.73, 6.26], [9.81, 10.94, 6.5], [12.61, 8.81, 3.47], [4.14, 1.75, 6.13], [8.58, 7.12, 5.97], [13.21, 13.84, 9.39], [6.03, 14.83, 1.21], [11.42, 14.71, 13.38], [9.41, 1.56, 1.4], [4.28, 6.95, 0.15], [6.59, 13.91, 8.06], [11.53, 4.55, 7.36], [13.51, 2.84, 11.28], [2.75, 4.55, 10.19], [1.34, 4.47, 0.3], [14.64, 1.04, 14.41], [5.38, 7.54, 4.03], [5.74, 12.79, 12.69], [9.61, 12.2, 10.67], [0.25, 2.02, 7.47], [14.26, 5.38, 3.5], [9.99, 5.84, 2.68], [0.71, 10.45, 9.46], [3.91, 13.23, 4.38], [7.73, 3.65, 4.34], [3.55, 2.85, 14.66], [4.1, 3.76, 3.06], [6.33, 1.86, 13.21], [2.33, 5.71, 6.07], [1.26, 11.1, 2.87], [7.65, 9.26, 13.08], [14.0, 7.64, 7.41], [8.34, 5.19, 13.98], [11.78, 0.51, 5.44], [10.74, 5.7, 11.04], [2.27, 13.34, 8.13], [4.66, 8.38, 10.73], [2.72, 9.77, 6.4], [13.01, 11.67, 14.85], [9.81, 1.35, 10.04]]}}, "density": {"method": "The volume that VASP's r²SCAN+rVV10 gave after the learned potential's quench.", "known_error": "It was about 4% under the measured density in 32 chalcogenide glasses and films.", "g_per_cm3": 5.39}, "thermal_conductivity": {"method": "Calculated by the harmonic theory of Allen and Feldman, in r²SCAN+rVV10 without spin, by our plane-wave PAW DFT code. That relaxed the cell's atoms again at its volume, to 0.003 eV/Å, and found its force constants by perturbation theory, at 300 eV and Γ. They were interpolated to 4×4×4 wavevectors. The long-ranged forces of the Born charges are left out in this cell, where the filled and empty levels at that k-point, which may be a defect's, lie within 0.5 eV, and the levels there are smeared by 0.05 eV. A mode's diffusivity sums its couplings to the others by the heat flux, and we gave that sum's delta function a Gaussian's standard deviation of 0.3 meV, which is four spacings of the lower half of the modes. The modes have Bose–Einstein statistics, and the structure is frozen at every temperature. Anharmonicity, the long free paths of sound waves, any electrons' heat and a film's interfaces are left out.", "known_error": "It usually reads low, and it failed its check on changes. For about 35 chalcogenide glasses and films at room temperature, it gave a median of about 0.75 of the measured value, and 0.6 to 1.15 for eight in ten. Most bulk selenides read about 0.7, as did Ge₂Sb₂Te₅, the best-measured film, while one laboratory's films and two Te-rich glasses mostly read high. It followed the changes among bulk Ge–Ga–Se glasses, but among like tellurides it did worse than assuming none. Other temperatures are unchecked, and many such glasses soften or crystallise below 600 K.", "cautions": ["Some of these results are doubtful; see the notes after them."], "at_300_k_w_per_m_k": 0.138, "along_x_y_and_z_at_300_k_w_per_m_k": [0.139, 0.127, 0.148], "by_temperature_w_per_m_k": {"100 K": 0.129, "150 K": 0.134, "200 K": 0.137, "250 K": 0.137, "300 K": 0.138, "400 K": 0.139, "500 K": 0.139, "600 K": 0.139}, "notes_on_the_results": {"cautions": ["In this cell, some interpolated modes away from Γ are imaginary, and are left out."]}}, "notes_on_the_results": {"remarks": ["3 of the 6 melts showed Bragg peaks at first, and ended amorphous only when cooled again, faster."]}, "run_times": ["r²SCAN+rVV10 relaxation, perturbation theory and Allen–Feldman sums in our DFT code (100 atoms): 3,091 s on 16 vCPUs (AMD EPYC)."]}